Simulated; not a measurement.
{"property": "capture of carriers at a defect's level", "host": "monoclinic HfO₂", "formula": "HfO2", "space_group": "P2_1/c", "defect": "Y on a site of Hf next to Zr on a site of Hf", "symbol": "Y_Hf–Zr_Hf", "level": "(+1/0)", "method": "Every value is calculated by DFT, and not measured, in our plane-wave PAW DFT code. Each is under its method's name: the screened hybrid HSE06; DD-r²SCAN, which is r²SCAN with a share of 1/ε∞ = 0.22 of unscreened exact exchange; the middle-range hybrid HISS; or plain r²SCAN, whose gap is too narrow. The cell has 144 sites, on r²SCAN's lattice, with one mean-value k-point and smooth cutoffs centred on 510 eV (HSE06 and HISS) and 540 eV (DD-r²SCAN and r²SCAN). Each charge's start came from a search of many sites, shapes and spins in r²SCAN and HSE06, on an earlier build. HSE06 relaxed those starts. To find two states that a downhill path joins, one charge's structure is then given the other charge and relaxed. Each method relaxed both states at those spins, and followed each along the line through the minima, with closed shells kept unpolarised. Lower electronic states were searched for at both minima's structures, and not at the other points. The points take a looser SCF tolerance than the default, which moved a test's energy by under 0.2 meV. Where the carrier leaves its orbital on the defect, the difference of the two curves is extended as a straight line. Levels have Kumagai and Oba's correction (Phys. Rev. B 89, 195205), and count from that method's own band edges. The ions beyond the cell are added, as a second vibration that a point charge displaces, to the relaxation energies, Huang–Rhys factors, light, barriers and cross-sections. Cross-sections follow Alkauskas, Yan and Van de Walle (Phys. Rev. B 90, 075202), on each method's anharmonic curves. All take HSE06's electron–phonon coupling with the bands within 26 meV of the edge, uncorrected for the cell's charge, and a point charge's Sommerfeld factor at HSE06's harmonic mean mass. That analysis is by our own code. There is no spin–orbit coupling, dispersion term, vibrational entropy or narrowing of the gap by vibrations.", "lab_check": {"result": "This kind missed most of the marks that were set before it was compared with measurements. Only its levels passed. The figures are HSE06's, mostly for Si, Ge and GaN, and no gate oxide or silicon nitride was checked.", "levels": "Passed in HSE06 and DD-r²SCAN, and missed in the other two. 55 of 57 were found, and missed by 0.13 eV on average (10% of the gap), and by up to 0.67. DD-r²SCAN's missed by 0.13, HISS's by 0.18 and r²SCAN's by 0.28. Differences within a host missed by 0.14 eV, which is 90% of their mean size, though those over 0.2 eV had the right sign in 93% of pairs. The only three in oxides (Ga₂O₃ and ZnO) were all about 0.4 eV too shallow (34 to 71% of their depth). HSE06's gaps of GaN and AlN are 8% too narrow, and the other hybrids' 5 to 16% too wide. Oxides' gaps may be further off.", "relaxation_energies": "Missed. 20 were too large by 0.17 eV on average (53% of the measured mean), as an offset and not a factor, and the other hybrids' were larger still. In GaN about 0.07 eV of that comes from how the measured ones are defined. Changes within a host were good to 28%, and those over 0.1 eV had the right sign in 96% of pairs. Ten phonon energies were 37% too low, largely as they leave out the ions beyond the cell.", "light": "Missed. All 16 energies were too low, by 0.45 eV on average (17%; DD-r²SCAN's missed by 12% and HISS's by 11%) and by up to 1.3 in ZnO, though changes over 0.2 eV within a host all had the right sign. Ten widths in GaN were within 11% on average, but their order was unreliable.", "cross_sections": "Missed badly. 30 of 44 got a value. The 16 that release under three times their relaxation energy were off by a median factor of 10, and by up to 10⁵. The other 14 were off by a median factor of about 6,000, and by up to 10¹⁰ or more, nearly all too low, as were all 7 at attractive centres.", "barriers": "Missed. The cross-sections' own had a value for only 11, which missed by 0.02 eV on average, or as much as their size. Of the 16 classical barriers on the curves, 8 were under 0.1 eV, and the rest were 0.12 to 2.3 eV. So a high barrier or a small cross-section here doesn't show that the real capture is slow."}, "known_error": "A random sample, of 69 levels of 25 defects, was repeated in HSE06 in a cell about twice as large, at one k-point. In gaps over 2 eV the levels moved by 0.3% of the gap on average, the relaxation energies by 1.5% of their mean and the barriers by 5% of theirs. In narrower gaps those were 1.3%, 7% and 27%, the last mostly in a few cases. Cross-sections typically moved under twofold, but at worst by over 10⁵ (in Ge). By the later, fuller set of those repeats, about one in nine distances between the minima, and one in seven Huang–Rhys factors, moved by 10% or more. Searching 26 crossings in all coordinates changed their barriers by about 20% of their mean, and lowered 5 by over 0.1 eV. In a small cell, VASP's HSE06 repeated 172 sums of the two relaxation energies to 0.3% of their mean in the wider gaps, and to 0.5% in the narrower. In one more it ended in another electronic state, and was 55% higher. A barrier that rests on an extended curve is rough. Searching 61 defects again, with three times the random moves, found a lower state at 7 of their 183 stable charges (4%).", "definitions": "Q is the mass-weighted distance along the straight line from the higher charge's minimum (x = 0) to the lower's (x = 1). A charge's relaxation energy is its energy at the other's structure above its own minimum. Its phonon energy is from the cell's curvature along Q about that minimum, and its Huang–Rhys factor counts the phonons in its relaxation. A barrier on the curves is the least classical energy at which the two states meet, with the carrier at its band's edge. Tunnelling or a crossing off the line can make a real activation energy far lower, and a repulsive centre's field adds to it. Marcus's is (released − λ)²/4λ, for the mean relaxation energy λ, where the two are within twofold. A capture is inverted if it releases more than the final charge's relaxation energy. Light's energies are vertical ones, between the level and that band's edge. They're given where they lie in the gap and both charges keep the carrier on the defect, and don't show that it glows. A width is at half height, for a Gaussian. It takes one vibration along the line for all those in the cell, and so is narrower than they would give wherever soft and stiff ones both take part. A cross-section is for direct capture by many phonons alone, into one final structure, and is the coefficient over √(3kT/m), with the density-of-states mass. It leaves out capture through excited or hydrogen-like states, other vibrations, Auger capture and light, so a real one can be far larger. The carrier is taken to be in its band, though many oxides trap holes by themselves. A host's atom between the sites, with an empty site beside it, has sometimes just swung aside by about 1 Å, with its bonds whole. A small v is a vacancy.", "notes_with_values_in_HSE06_unless_they_name_another_method": ["In this host HSE06 traps a hole with no defect, about 0.11 eV from its band's edge. So a defect binds one only by as much as its level is deeper than that.", "Some of these results are doubtful; see the notes after them."], "band_gap_eV": {"HSE06": 5.72, "DD-r²SCAN": 6.58, "HISS": 6.58, "r²SCAN": 4.59}, "level_above_valence_band_eV": {"HSE06": 0.36, "DD-r²SCAN": 0.82, "HISS": 0.86}, "distance_between_the_minima_u½Å": {"HSE06": 3.42, "DD-r²SCAN": 3.6, "HISS": 3.72}, "longest_move_of_an_atom_Å": {"HSE06": 0.17, "DD-r²SCAN": 0.18, "HISS": 0.19}, "part_of_each_relaxation_energy_from_ions_beyond_the_cell_eV": 0.28, "states": [{"charge": 1, "net_spin_μB": 2, "structure_in_HSE06": "One Y lies on a 7-fold site of Hf, with 7 O at 2.15 to 2.37 Å. One Zr lies on a 7-fold site of Hf, with 7 O at 2.00 to 2.26 Å. Those two atoms are 3.98 Å apart.", "relaxation_is_a_rough_one_from_an_extended_curve_in": "HSE06, DD-r²SCAN and HISS", "relaxation_energy_eV": {"HSE06": 1.05, "DD-r²SCAN": 1.08, "HISS": 1.35}, "phonon_energy_meV": {"HSE06": 24, "DD-r²SCAN": 25, "HISS": 26}, "Huang_Rhys_factor": {"HSE06": 35.0, "DD-r²SCAN": 35.0, "HISS": 44.0}}, {"charge": 0, "net_spin_μB": 1, "structure_in_HSE06": "One Y lies on a 7-fold site of Hf, with 7 O at 2.16 to 2.33 Å. One Zr lies on a 7-fold site of Hf, with 7 O at 1.99 to 2.27 Å. Those two atoms are 3.97 Å apart.", "relaxation_energy_eV": {"HSE06": 1.26, "DD-r²SCAN": 1.19, "HISS": 1.47}, "phonon_energy_meV": {"HSE06": 28, "DD-r²SCAN": 28, "HISS": 28}, "Huang_Rhys_factor": {"HSE06": 38.0, "DD-r²SCAN": 36.0, "HISS": 46.0}}], "electron_capture": {"reaction": "Y_Hf–Zr_Hf(+1) + e⁻ → Y_Hf–Zr_Hf(0)", "centre": "attractive", "energy_released_eV": {"HSE06": 5.36, "DD-r²SCAN": 5.76, "HISS": 5.72}, "barrier_rests_on_an_extended_curve_in": "HSE06, DD-r²SCAN and HISS", "barrier_on_the_curves_eV": {"HSE06": "over 2.5", "DD-r²SCAN": "over 2.5", "HISS": "over 2.5"}, "Marcus's_barrier_eV": {"HSE06": "over 2.5", "DD-r²SCAN": "over 2.5", "HISS": "over 2.5"}, "emitted_light_eV": {"HSE06": 4.1, "DD-r²SCAN": 4.56, "HISS": 4.25}, "its_width_at_0_K_eV": {"HSE06": 0.48, "HISS": 0.55}, "doubts_on_the_cross_section": "In HSE06 the capture releases over three times its relaxation energy, where one vibration gives far too little, and other routes usually take over. The coupling along the line is very weak, as it is where symmetry forbids it, so other vibrations, or a band just past the edge, may carry the capture. An attractive centre often captures much faster through its hydrogen-like states.", "direct_multiphonon_cross_section_at_300_K_cm²": {"HSE06": "under 1e-24"}, "in_HSE06": {"coupling_eV_per_u½Å": 0.0025, "coupling_taken_at": "Y_Hf–Zr_Hf(+1)", "Sommerfeld_factor_at_300_K": 10.0}}, "hole_capture": {"reaction": "Y_Hf–Zr_Hf(0) + h⁺ → Y_Hf–Zr_Hf(+1)", "centre": "neutral", "energy_released_eV": {"HSE06": 0.36, "DD-r²SCAN": 0.82, "HISS": 0.86}, "barrier_rests_on_an_extended_curve_in": "HSE06, DD-r²SCAN and HISS", "barrier_on_the_curves_eV": {"DD-r²SCAN": 0.02, "HISS": 0.05}, "Marcus's_barrier_eV": {"HSE06": 0.14, "DD-r²SCAN": 0.02, "HISS": 0.05}, "absorbed_light_that_frees_the_carrier_eV": {"HSE06": 1.62, "DD-r²SCAN": 2.02, "HISS": 2.33}, "direct_multiphonon_cross_section_at_300_K_cm²": {"HSE06": 5.4e-16}, "in_HSE06": {"coupling_eV_per_u½Å": 0.038, "coupling_taken_at": "Y_Hf–Zr_Hf(+1)", "Sommerfeld_factor_at_300_K": 1.0, "coefficient_at_300_K_cm³_per_s": 3.6e-09, "cross_section_cm²": {"150 K": 9.5e-17, "450 K": 1.2e-15}, "its_activation_energy_near_300_K_eV": 0.06}}, "agreement_between_methods": {"the_level_lies": {"in the gap's lower half": "HSE06, DD-r²SCAN and HISS"}, "the_lower_barrier_on_the_curves_is": {"the hole's": "HSE06, DD-r²SCAN and HISS"}, "the_electron's_capture_is": {"inverted": "HSE06, DD-r²SCAN and HISS"}, "the_hole's_capture_is": {"not inverted": "HSE06, DD-r²SCAN and HISS"}, "range_of_λ_among_the_hybrids_as_percent_of_its_mean": 22}, "atoms_in_HSE06": {"orbital_that_takes_the_carrier": "By Löwdin's projections at x = 0.5 and one k-point, which can make like atoms differ, it has 54% on O13 (mostly p), 10% on O15 (mostly p) and 7% on O14 (mostly p), and 6% on the half of the atoms that is furthest from the defect.", "bonds_and_near_distances_that_change_most_Å_from_+1_to_0": ["Hf2–O13 2.165 → 2.015", "O18–Hf2 2.118 → 2.244", "Hf1–O13 2.153 → 2.032", "O13–O14 2.67 → 2.78", "O13–Y1 2.369 → 2.262", "Hf1–O16 2.099 → 2.202", "Hf3–O14 2.356 → 2.272"], "columns": "atom | place at x = 0, in Å from the defect's middle | move to x = 1, in Å | moments at x = 0 and 1, in μB | Bader charges likewise", "nearest_atoms": ["Y1 | -1.47 -1.33 0.21 | -0.01 0.03 0.05 | 0.01 0.01 | 2.27 2.26", "Zr1 | 1.47 1.33 -0.21 | -0.01 0.00 0.00 | 0.00 0.00 | 2.73 2.72", "O1 | -0.20 0.26 -0.49 | 0.01 -0.01 -0.04 | 0.03 0.01 | -1.35 -1.36", "O2 | 0.30 2.85 0.52 | -0.01 -0.01 0.01 | 0.00 0.00 | -1.35 -1.35", "O3 | 0.73 1.99 -2.10 | -0.01 0.02 0.00 | 0.00 0.00 | -1.35 -1.35", "O4 | 3.06 2.45 -1.18 | 0.00 0.00 0.00 | 0.00 0.00 | -1.40 -1.41", "O5 | 2.11 -0.20 1.22 | 0.01 0.01 0.00 | 0.02 0.00 | -1.40 -1.41", "O6 | -2.16 -2.83 -1.24 | 0.00 0.01 0.01 | 0.00 0.00 | -1.41 -1.41", "O7 | 0.24 -2.64 0.85 | -0.03 -0.02 -0.04 | 0.46 0.50 | -1.08 -1.05", "O8 | 2.61 2.35 1.45 | 0.00 0.01 0.01 | 0.00 0.00 | -1.41 -1.41", "O9 | -3.01 -0.11 1.32 | -0.06 0.00 -0.03 | 0.01 0.00 | -1.42 -1.41", "O10 | 2.58 -0.24 -1.40 | 0.00 -0.01 0.00 | 0.00 0.00 | -1.41 -1.41", "O11 | -2.61 -0.19 -1.44 | 0.00 0.01 -0.01 | 0.00 0.00 | -1.41 -1.42", "O12 | -2.61 -2.88 1.47 | -0.01 -0.01 0.01 | 0.00 0.00 | -1.40 -1.40", "O13 | -0.53 -0.52 2.23 | -0.08 -0.04 -0.02 | 0.75 0.00 | -0.87 -1.36", "O14 | -0.23 -3.04 3.04 | 0.05 -0.14 0.00 | 0.48 0.37 | -1.07 -1.14", "Hf1 | 1.25 -1.70 2.46 | -0.15 0.07 0.00 | 0.00 -0.01 | 2.75 2.76", "Hf2 | -1.96 0.96 2.91 | 0.10 -0.08 -0.04 | 0.00 0.00 | 2.77 2.76", "O15 | -0.14 1.90 3.08 | -0.01 0.10 0.08 | 0.09 0.00 | -1.32 -1.36", "O16 | 2.68 -2.84 1.44 | -0.05 0.02 0.00 | 0.00 0.00 | -1.40 -1.41", "O17 | -1.14 0.23 4.74 | 0.01 0.02 0.03 | 0.02 0.00 | -1.35 -1.36", "O18 | -2.96 2.43 4.07 | 0.00 0.01 0.00 | 0.00 0.00 | -1.40 -1.41", "Hf3 | 0.62 -3.90 5.06 | 0.00 0.00 -0.02 | 0.01 0.01 | 2.77 2.77"]}, "curves_in_HSE06": {"columns": "x | Q in u½Å | the cell's energy in eV above its own minimum, of Y_Hf–Zr_Hf(+1) | of Y_Hf–Zr_Hf(0). Brackets mark a point that the curve leaves out, as one charge's electrons are changing their state there or before it, and a dash one that wasn't obtained.", "points": ["-1.68 | -5.74 | 2.605 | –", "-1.24 | -4.24 | 1.405 | –", "-0.82 | -2.82 | 0.607 | –", "-0.42 | -1.45 | 0.157 | (1.530)", "0.00 | 0.00 | 0.000 | 0.972", "0.25 | 0.85 | 0.050 | 0.575", "0.50 | 1.71 | 0.185 | 0.262", "0.75 | 2.56 | (0.344) | 0.067", "1.00 | 3.42 | (0.403) | 0.000", "1.36 | 4.66 | (0.547) | 0.148", "1.73 | 5.91 | (0.985) | 0.611", "2.09 | 7.15 | (1.758) | 1.412", "2.46 | 8.41 | (2.929) | 2.614"]}, "host_crystal": {"primitive_cell_Å": ["5.1136 0.0000 -0.0068", "0.0000 5.1816 0.0000", "-0.8647 0.0000 5.2237"], "supercell_matrix": [[-1, 2, -1], [1, 2, 1], [2, -1, -1]], "nearest_image_Å": 12.4, "means_over_directions_in_r²SCAN": {"optical_permittivity": 4.55, "static_permittivity": 17.6, "mean_longitudinal_optical_phonon_meV": 83}, "masses_of_one_band_and_valley_in_HSE06": {"electron": {"density_of_states": 1.6, "harmonic_mean": 1.3}, "hole": {"density_of_states": 3.1, "harmonic_mean": 2.7}}}, "notes_on_the_results": {"notes_with_values_in_HSE06_unless_they_name_another_method": ["This Y_Hf–Zr_Hf(0) lies 0.12 eV above the lowest that was found at that charge, and so is metastable. The level between the two charges' lowest states is at 0.24 eV from the valence band's edge.", "In DD-r²SCAN and HISS an atom ended over 0.25 Å from its start, so the values are for another structure than HSE06's.", "In DD-r²SCAN the carrier changes its orbital on the defect between the minima. The curves keep to one orbital, so barriers beyond that change are less sure.", "In r²SCAN a carrier spread over the cell on relaxing, so there are no values.", "With no defect, this host traps two holes in HSE06 as an O–O bond, and this level is little deeper than that, if at all. "]}, "run_times": ["HSE06 relaxation and search for lower electronic states in our DFT code, 4 runs (144 atoms): 47 to 69 s each on one H100.", "HSE06 in our DFT code: both charges' relaxations, the points of both curves, and the searches for lower electronic states (144 atoms): 330 s on one H100.", "HSE06 relaxation of the perfect supercell, and band edges in the primitive cell, in our DFT code (144 atoms): 19 s on one H200.", "HSE06 electron–phonon couplings with the band edges in our DFT code (144 atoms): 134 s on one H100.", "DD-r²SCAN in our DFT code: both charges' relaxations, the points of both curves, and the searches for lower electronic states (144 atoms): 568 s on one H100.", "DD-r²SCAN relaxation of the perfect supercell, and band edges in the primitive cell, in our DFT code (144 atoms): 17 s on one H200.", "HISS in our DFT code: both charges' relaxations, the points of both curves, and the searches for lower electronic states (144 atoms): 500 s on one H100.", "HISS relaxation of the perfect supercell, and band edges in the primitive cell, in our DFT code (144 atoms): 49 s on one H200.", "r²SCAN in our DFT code: both charges' relaxations, the points of both curves, and the searches for lower electronic states (144 atoms): 2,745 s on 32 vCPUs (AMD EPYC 9755).", "r²SCAN relaxation of the perfect supercell, and band edges in the primitive cell, in our DFT code (144 atoms): 20 s on 32 vCPUs (AMD EPYC)."]}